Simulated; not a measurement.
{"material": "amorphous SiO₂/largely crystalline HfO₂ with an oxide layer of 50% Lu and 50% P", "family": "dipole layers between amorphous silica and largely crystalline hafnia", "design": {"dopant": "P", "codopant": "Lu", "share": 50}, "added_cations_1e14_per_cm2": {"Lu": 3.63, "P": 3.63}, "method": "Learned potentials made this structure. NEP89 quenched the two films, and PET-MAD relaxed them, and then, with every mass set to 25 u, melted the middle of the stack at 5000 K, held it at 3200 K for 4.5 ps, cooled it to 1400 K in 9 ps and then to 100 K, and relaxed it. r²SCAN at 500 eV (PAW, Γ point, dipole correction) then relaxed it for up to 12 steps, towards 0.12 eV/Å. Atoms tagged 0 stayed where the potentials put them, and those tagged 2 moved as one body. The undoped stacks' and crystalline oxides' values were calculated beforehand in the DFT code, with the same PAW files. A threshold shift is the vacuum step of a blank, which is the same stack with a layer of HfO₂, less this stack's. In trials with P alone, no chain of bonds joined the silica to the hafnia in 3 of 16 cells. The shift of such a cell is that of two separate faces with the oxide between them, and not of a bonded gate stack.", "check_against_measurements": "This method missed its check: for six elements, differences between mean shifts were 0.32 V off, where 0.25 was allowed and predicting no change gives 0.44. That supports a large change's direction, and not its size. The other quantities are unchecked. No measured shift was compared for Lu. No measured shift was compared for P.", "limits": "There is no silicon channel, gate metal or fixed charge, and the layer was put at the interface by hand. The potentials have no explicit long-range electrostatics. PET-MAD's energies favour large dipoles more than r²SCAN's do, so it probably exaggerates differences between layers. The slab's free faces can set its gap. The melt's height is fixed by an assumed volume for each oxide, which the added thickness mostly repeats.", "note": "This is one small glass. Its step scatters from glass to glass by 0.6 to 1.2 V, depending on the layer, so only the mean of many is a prediction. A state's shares are as the DFT code divides it among the atoms, and another division would give other shares.", "zero_of_the_shifts": "The blank only adds HfO₂ to HfO₂, which should shift nothing, yet its vacuum step lies 0.26 ± 0.05 V from that of the stack with no layer, for an unknown cause. So the zero of these shifts is unsure by about that much, and those from the blank were mostly more negative than the measured ones.", "threshold_shift_of_all_cells_V": {"mean": -0.295, "standard_error": 0.094, "cells": 126, "mean_from_the_stack_with_no_layer": -0.034}, "r2SCAN": {"vacuum_step_hafnia_less_silica_eV": 2.297, "slab_gap_eV": 1.74, "highest_filled_state_shares": {"O": 0.94, "Si": 0.0, "Hf": 0.05, "Lu": 0.01, "P": 0.0}, "lowest_empty_state_shares": {"O": 0.67, "Si": 0.33, "Hf": 0.0, "Lu": 0.0, "P": 0.0}, "threshold_shift_V": -4.088, "largest_force_left_eV_per_angstrom": 0.239, "dopants": {"Lu": {"effective_coordination_number": 5.39, "oxygen_bond_angstrom": 2.199, "share_of_its_oxygens_on_Si": 0.1, "share_of_its_oxygens_on_Hf": 0.5}, "P": {"effective_coordination_number": 3.87, "oxygen_bond_angstrom": 1.534, "share_of_its_oxygens_on_Si": 0.25, "share_of_its_oxygens_on_Hf": 0.25}}, "Si_O_Si_bridges": 44, "oxygens_on_one_Si": 7, "O_O_bonds": 0}, "structure_from_the_learned_potentials": {"cell_angstrom": [10.5, 10.5, 30.0], "elements": "O O Si O Si O Si O O O O Si O Si O O Si O O O O O O Si O O O O Si O O O Si Si Si O O Si O O Si O Si O O Si Si O O Si O Si Si O Si Si O O O O O O O O O O O Si O O Si Si Hf O O Hf O Hf Hf O O O O O O Hf O Hf O O O O O Hf Hf O Hf Hf O O Hf Hf O O Hf Hf Hf O O Hf O Hf O O O O O O Hf Hf O O O Hf O Hf O O O O O O O O O O O O Hf O O O Hf Hf O O O O Lu Lu O O O O P O O O Lu P O P Lu P O O O O", "tags": "111000110001001010101111110011110111101001001100010100001011100110110101222222112212222211212222122111211211212111222212121211211121111121121121111111111111111111111111", "positions_angstrom": [[6.907, 2.705, 10.491], [3.605, 5.722, 9.9], [0.764, 6.251, 10.979], [10.055, 2.446, 9.108], [4.059, 4.326, 6.158], [10.076, 6.903, 7.95], [3.33, 5.776, 12.754], [6.728, 0.267, 11.443], [9.13, 8.247, 6.071], [6.52, 6.773, 7.913], [8.006, 0.011, 6.003], [4.96, 6.452, 10.548], [5.602, 4.932, 6.092], [1.937, 6.441, 5.85], [1.263, 7.362, 9.901], [5.473, 0.71, 6.74], [8.186, 6.997, 14.492], [7.048, 4.171, 8.145], [7.674, 7.145, 12.915], [9.766, 10.467, 7.856], [9.108, 0.473, 10.319], [5.394, 7.845, 9.856], [2.044, 0.732, 10.576], [3.161, 1.425, 9.626], [4.824, 3.436, 9.432], [9.85, 6.714, 11.574], [3.003, 5.303, 5.312], [2.064, 6.485, 7.475], [8.319, 0.122, 11.654], [7.22, 3.386, 16.0], [2.358, 3.098, 9.636], [3.583, 4.216, 12.405], [3.913, 1.186, 6.584], [8.525, 7.636, 11.625], [6.362, 3.951, 9.61], [4.586, 1.129, 10.29], [1.826, 6.117, 12.185], [9.46, 9.825, 6.366], [6.193, 5.363, 10.406], [7.665, 1.368, 8.198], [1.809, 9.397, 6.108], [7.937, 7.714, 10.087], [6.841, 5.403, 7.09], [6.835, 9.361, 8.116], [8.853, 9.165, 11.997], [0.604, 3.235, 10.087], [6.793, 7.977, 8.972], [0.389, 10.054, 5.582], [3.007, 0.001, 5.875], [4.016, 2.886, 13.281], [3.948, 2.685, 5.866], [3.51, 4.304, 9.181], [1.074, 7.456, 8.311], [0.328, 6.162, 5.545], [9.141, 1.09, 8.872], [9.542, 6.713, 6.423], [10.18, 1.916, 14.764], [3.537, 4.511, 7.639], [9.597, 4.107, 16.211], [5.341, 2.263, 12.549], [0.52, 4.833, 10.138], [3.166, 1.264, 8.03], [1.465, 8.93, 7.67], [0.624, 2.606, 11.563], [4.482, 6.686, 12.049], [2.218, 7.992, 5.346], [0.651, 0.364, 12.951], [5.868, 1.617, 11.2], [8.254, 5.712, 6.31], [2.829, 1.806, 12.903], [6.946, 0.243, 7.246], [1.574, 1.365, 12.05], [9.789, 8.85, 24.251], [2.786, 2.352, 22.682], [8.035, 4.756, 24.677], [8.038, 0.942, 23.162], [9.784, 2.354, 22.679], [4.537, 0.942, 23.165], [4.447, 5.13, 19.384], [5.945, 8.844, 18.434], [2.786, 7.6, 22.665], [1.038, 9.994, 24.683], [4.369, 8.934, 20.467], [8.041, 9.998, 24.683], [9.788, 5.073, 22.863], [6.288, 8.851, 24.255], [6.286, 10.327, 22.873], [1.039, 6.188, 23.145], [9.835, 1.23, 19.024], [8.044, 1.232, 21.036], [4.534, 9.998, 24.688], [6.253, 1.082, 19.049], [9.793, 7.6, 22.663], [2.788, 3.606, 24.263], [6.287, 3.609, 24.258], [8.035, 2.312, 24.634], [2.716, 2.518, 20.61], [9.786, 3.607, 24.261], [9.789, 10.327, 22.867], [6.35, 6.436, 19.105], [4.642, 10.424, 19.157], [6.024, 7.18, 17.177], [4.539, 2.31, 24.639], [4.517, 3.662, 20.813], [6.252, 7.831, 20.556], [1.038, 0.941, 23.161], [9.863, 2.458, 20.567], [2.726, 6.476, 19.123], [1.037, 7.552, 24.621], [9.701, 7.87, 20.368], [1.038, 4.75, 24.679], [8.099, 5.11, 19.328], [3.414, 10.135, 17.4], [4.586, 6.421, 21.015], [6.288, 5.074, 22.857], [8.04, 7.558, 24.616], [6.283, 2.353, 22.678], [2.789, 5.071, 22.865], [2.58, 7.819, 20.591], [8.038, 6.191, 23.143], [9.035, 8.645, 18.459], [4.539, 4.755, 24.679], [8.006, 6.418, 20.968], [2.787, 8.849, 24.253], [1.062, 1.308, 21.132], [9.111, 9.136, 16.553], [1.033, 2.307, 24.636], [1.028, 6.408, 21.056], [4.61, 7.736, 15.834], [9.834, 6.28, 19.122], [6.289, 7.604, 22.664], [6.194, 3.874, 18.907], [9.909, 3.813, 18.858], [8.054, 3.685, 20.697], [9.692, 7.44, 14.788], [4.826, 5.522, 17.291], [4.541, 7.557, 24.616], [2.076, 7.242, 15.919], [6.279, 2.53, 20.531], [2.787, 10.325, 22.869], [2.747, 3.939, 18.993], [4.532, 1.132, 20.962], [4.538, 6.19, 23.144], [1.053, 5.124, 19.43], [1.039, 3.774, 20.873], [7.941, 5.389, 14.719], [3.001, 8.447, 14.002], [7.908, 8.959, 20.688], [0.942, 8.631, 14.706], [8.121, 0.031, 19.161], [8.5, 0.436, 16.943], [7.737, 5.561, 17.171], [4.265, 3.199, 14.777], [9.456, 9.965, 14.439], [3.325, 7.416, 15.091], [0.955, 8.843, 20.262], [8.774, 1.188, 12.8], [7.387, 7.833, 15.682], [10.018, 2.068, 17.069], [2.868, 1.077, 17.529], [4.113, 1.95, 17.311], [9.855, 0.792, 13.875], [5.211, 3.547, 16.607], [8.186, 4.561, 16.041], [0.485, 9.446, 16.459], [3.535, 6.014, 14.333], [1.625, 1.572, 16.858], [2.75, 1.076, 19.114]]}, "structure_after_r2SCAN": {"cell_angstrom": [10.5, 10.5, 30.0], "elements": "O O Si O Si O Si O O O O Si O Si O O Si O O O O O O Si O O O O Si O O O Si Si Si O O Si O O Si O Si O O Si Si O O Si O Si Si O Si Si O O O O O O O O O O O Si O O Si Si Hf O O Hf O Hf Hf O O O O O O Hf O Hf O O O O O Hf Hf O Hf Hf O O Hf Hf O O Hf Hf Hf O O Hf O Hf O O O O O O Hf Hf O O O Hf O Hf O O O O O O O O O O O O Hf O O O Hf Hf O O O O Lu Lu O O O O P O O O Lu P O P Lu P O O O O", "tags": "111000110001001010101111110011110111101001001100010100001011100110110101222222112212222211212222122111211211212111222212121211211121111121121121111111111111111111111111", "positions_angstrom": [[6.914, 2.684, 10.445], [3.618, 5.757, 9.844], [0.715, 6.226, 10.946], [10.055, 2.446, 9.108], [4.059, 4.326, 6.158], [10.076, 6.903, 7.95], [3.293, 5.727, 12.711], [6.73, 0.19, 11.281], [9.13, 8.247, 6.071], [6.52, 6.773, 7.913], [8.006, 0.011, 6.003], [4.948, 6.468, 10.56], [5.602, 4.932, 6.092], [1.937, 6.441, 5.85], [1.23, 7.373, 9.897], [5.473, 0.71, 6.74], [7.85, 6.784, 14.408], [7.048, 4.171, 8.145], [7.457, 6.94, 12.769], [9.766, 10.467, 7.856], [9.127, 0.41, 10.301], [5.397, 7.851, 9.851], [2.027, 0.806, 10.614], [3.146, 1.438, 9.636], [4.819, 3.443, 9.419], [9.792, 6.633, 11.538], [3.003, 5.303, 5.312], [2.064, 6.485, 7.475], [8.3, 0.02, 11.623], [7.088, 3.17, 16.226], [2.351, 3.119, 9.601], [3.685, 4.204, 12.298], [3.913, 1.186, 6.584], [8.447, 7.526, 11.631], [6.354, 3.951, 9.62], [4.597, 1.104, 10.205], [1.8, 5.99, 12.089], [9.46, 9.825, 6.366], [6.176, 5.366, 10.402], [7.665, 1.368, 8.198], [1.809, 9.397, 6.108], [7.948, 7.68, 10.048], [6.841, 5.403, 7.09], [6.835, 9.361, 8.116], [8.76, 9.053, 12.024], [0.602, 3.263, 10.07], [6.793, 7.977, 8.972], [0.389, 10.054, 5.582], [3.007, 0.001, 5.875], [4.103, 2.896, 13.232], [3.948, 2.685, 5.866], [3.513, 4.318, 9.188], [1.074, 7.456, 8.311], [0.328, 6.162, 5.545], [9.141, 1.09, 8.872], [9.542, 6.713, 6.423], [9.811, 1.986, 14.776], [3.537, 4.511, 7.639], [9.297, 4.288, 16.329], [5.362, 2.18, 12.474], [0.487, 4.856, 10.018], [3.166, 1.264, 8.03], [1.465, 8.93, 7.67], [0.646, 2.721, 11.563], [4.406, 6.716, 12.033], [2.218, 7.992, 5.346], [0.579, 0.544, 12.991], [5.887, 1.557, 11.129], [8.254, 5.712, 6.31], [2.839, 1.875, 12.923], [6.946, 0.243, 7.246], [1.554, 1.462, 12.105], [8.962, 8.64, 24.264], [1.958, 2.143, 22.695], [7.207, 4.547, 24.691], [7.211, 0.732, 23.176], [8.956, 2.145, 22.692], [3.709, 0.732, 23.179], [3.618, 4.991, 19.358], [5.206, 8.7, 18.465], [1.959, 7.39, 22.679], [0.21, 9.784, 24.696], [3.522, 8.729, 20.426], [7.213, 9.789, 24.697], [8.96, 4.863, 22.876], [5.461, 8.641, 24.268], [5.459, 10.117, 22.886], [0.212, 5.978, 23.159], [8.965, 1.027, 19.008], [7.185, 1.007, 21.009], [3.707, 9.788, 24.701], [5.398, 0.969, 18.948], [8.965, 7.391, 22.676], [1.961, 3.396, 24.277], [5.46, 3.399, 24.272], [7.208, 2.103, 24.648], [1.887, 2.376, 20.631], [8.958, 3.397, 24.274], [8.962, 10.117, 22.88], [5.624, 6.268, 19.152], [3.837, 10.254, 19.154], [5.571, 7.038, 17.248], [3.711, 2.101, 24.652], [3.73, 3.492, 20.759], [5.43, 7.658, 20.601], [0.21, 0.732, 23.174], [9.034, 2.221, 20.583], [1.913, 6.313, 19.12], [0.21, 7.342, 24.634], [8.863, 7.661, 20.45], [0.21, 4.541, 24.692], [7.308, 4.896, 19.428], [2.872, 10.27, 17.239], [3.772, 6.223, 20.998], [5.46, 4.864, 22.871], [7.213, 7.348, 24.63], [5.455, 2.143, 22.692], [1.962, 4.861, 22.878], [1.743, 7.632, 20.609], [7.211, 5.981, 23.157], [8.009, 8.358, 18.365], [3.712, 4.545, 24.693], [7.201, 6.226, 21.024], [1.96, 8.639, 24.267], [0.272, 1.109, 21.093], [8.49, 8.942, 16.58], [0.206, 2.098, 24.649], [0.225, 6.203, 21.071], [4.374, 7.703, 15.752], [9.012, 6.102, 19.176], [5.462, 7.394, 22.678], [5.484, 3.702, 18.913], [9.032, 3.604, 18.89], [7.236, 3.489, 20.794], [9.375, 7.2, 14.557], [4.289, 5.423, 17.249], [3.714, 7.348, 24.63], [1.942, 6.939, 16.023], [5.471, 2.326, 20.563], [1.96, 10.116, 22.883], [1.926, 3.807, 19.029], [3.757, 0.918, 20.974], [3.71, 5.98, 23.157], [0.225, 4.951, 19.439], [0.187, 3.58, 20.86], [7.528, 5.195, 14.73], [2.586, 8.273, 14.056], [7.106, 8.777, 20.696], [0.581, 8.313, 15.058], [7.235, -0.184, 19.101], [7.866, 0.249, 16.833], [7.139, 5.441, 17.18], [4.469, 3.25, 14.685], [9.537, 9.941, 14.515], [3.082, 7.262, 15.097], [0.098, 8.636, 20.273], [8.655, 1.055, 12.804], [7.042, 7.645, 15.546], [9.193, 2.009, 17.117], [2.173, 1.148, 17.415], [3.136, 2.239, 16.964], [9.758, 0.797, 13.921], [4.882, 3.41, 16.762], [7.84, 4.504, 16.129], [-0.13, 8.857, 16.834], [3.402, 5.91, 14.288], [0.774, 1.33, 16.916], [2.181, 1.113, 19.004]]}, "run_times": ["melt and quench of 2 cells with the learned potential PET-MAD, 64 runs (168 atoms): 2,691 to 5,800 s each on 4 vCPUs (AMD EPYC, Intel Xeon).", "r²SCAN relaxation, 128 runs (168 atoms): 142 to 1,393 s each on 16 vCPUs (AMD EPYC, Intel Xeon).", "HSE06 single point, 4 runs (168 atoms): 432 to 876 s each on 16 vCPUs (AMD EPYC, Intel Xeon)."]}